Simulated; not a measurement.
{"formula": "LiNbO3", "space_group": "P2_1/c", "property": "orbital make-up of the electronic states", "method": {"name": "r²SCAN, with Löwdin's projections of the states", "program": "our DFT code", "known_error": "In our tests on 61 crystals, our DFT code and VASP agreed within 0.05 eV on a centre and 1 point on a share nine times in ten, but another choice of orbitals often changes a share by 10 to 60% of itself, and typically moves a centre by 0.1 eV, or by 0.3 for an early metal's d and 0.7 for a metal's p."}, "notes": ["Our DFT code projects the states on free atoms' orbitals, made orthogonal by Löwdin's method, and our own script averages over energy, so counts and shares are approximate.", "A shell's centre is the mean energy of the middle 80% of its filled states, over all its element's atoms, and its marks are the means around their 10% and 90% points. Its count includes its share of the bonds, so a formally empty shell has one too.", "What a shell has below the lowest energy that is counted, as in the 2s bands of N, O and F, is left out, so its count can be short.", "Energies are from the valence-band top, and states are counted down to −12 eV. A shell may have gaps between its marks, so its centre is a mean and needn't be a level. Weight in a distant band can pull a mark far out, and the centre too.", "The shares of the highest filled and the lowest empty state are means over any states that are degenerate with them. Those within 0.3 eV can differ, since a flatter band nearby can outweigh that state.", "The rest of the states lies in shells that aren't named, such as most elements' outer s, or in no orbital, as between the atoms. Most metals' empty p shells aren't projected on, so their neighbours' counts and shares take in part of that weight.", "The remaining notes are on the crystal's structure and ground state.", "A real form can lie above another if it is made at high pressure or temperature. DFT can also misrank two forms, as r²SCAN puts rutile above anatase, and hcp Co above bcc.", "In a wide-gap oxide of Ti, V, Nb, Ta, Mo or W, the gap in r²SCAN is typically 0 to 15% below the measured edge of absorption, by our tests."], "structure": {"cell": {"a": 6.2, "b": 8.199, "c": 9.443, "beta": 90.13}, "sites": [["Li", "4e", 0.0185, 0.1861, 0.4812], ["Li", "4e", 0.274, 0.1146, 0.731], ["Nb", "4e", 0.2376, 0.0011, 0.2429], ["Nb", "4e", 0.4978, 0.6979, 0.4984], ["O", "4e", 0.0097, 0.0308, 0.6604], ["O", "4e", 0.1984, 0.1592, 0.0977], ["O", "4e", 0.2315, 0.687, 0.6046], ["O", "4e", 0.3184, 0.1932, 0.3656], ["O", "4e", 0.434, 0.6313, 0.8749], ["O", "4e", 0.4372, 0.514, 0.3697]], "relaxed_in": "r²SCAN", "starting_structure": "a calculated one from the Alexandria database"}, "values": {"filled_shells": {"Nb 4d": {"electrons_per_atom": 2.5, "centre_eV": -3.35, "lower_mark_eV": -4.6, "upper_mark_eV": -1.5}, "O 2p": {"electrons_per_atom": 4.9, "centre_eV": -1.94, "lower_mark_eV": -4.1, "upper_mark_eV": -0.4}}, "shares_within_0.3_eV_of_the_valence_band_top_percent": {"O 2p": 97, "Nb 4d": 2, "the rest": 2}, "shares_within_0.3_eV_of_the_conduction_band_bottom_percent": {"Nb 4d": 82, "O 2p": 14, "the rest": 3}, "shares_of_the_highest_filled_state_percent": {"O 2p": 98, "Nb 4d": 1, "the rest": 1}, "shares_of_the_lowest_empty_state_percent": {"Nb 4d": 84, "O 2p": 13, "the rest": 3}}, "ground_state": {"method": "r²SCAN", "program": "our DFT code", "energy_above_hull_meV_per_atom": 29, "magnetic_order": "none"}, "notes_on_the_results": {"notes": ["The remaining notes are on the crystal's structure and ground state.", "The crystal lies 29 meV per atom above another structure of this formula, a measured one (COD 2101175) in space group R3c."]}, "run_times": {"this_property": ["Our DFT code, r²SCAN single point with density of states (40 atoms, 36 k-points, 378-point k-mesh for the density of states): 71 s on 16 vCPUs (AMD EPYC)."]}}